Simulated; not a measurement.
{"formula": "GaTiF5", "space_group": "C2/c", "property": "relaxed structure and formation energy", "method": {"name": "r²SCAN+U (U = 1.4 eV on Ti)", "program": "dft", "known_error": "On oxides and halides with a U in our tests, it missed measured formation enthalpies by 0.03 eV per atom and volumes by 1% on average. Its competing phases and elements may have used any of our builds. Put on one zero, their energies agreed within 0.13 meV per atom in nine of ten, but about one magnetic run in fifty ended in another state."}, "notes": ["The hull is built from a list of measured and predicted phases of these elements, in the same method. Most of those were relaxed by a learned potential and then loosely by DFT, which in a few left the potential's cell as it was.", "The energies of the metals with a U, and of O₂, F₂ and Cl₂, each have a shift that is fitted to measured formation enthalpies.", "In our tests on fluorides of Cr and Co, the method favoured the metal's higher valence by about 0.2 eV per metal atom, which bears on the energy above the hull.", "A label such as F1 counts that element's sites, in the structure's order.", "The formation energy is relative to α-Ga, Ti's fitted energy and F₂'s fitted energy.", "Our list of phases has no other structure of this formula, so none was compared.", "In our tests on five chlorides and bromides, the gap in r²SCAN with a U was up to 1.5 eV too narrow. We have tested no fluoride, whose gap may be several eV too narrow."], "caution": "Some of these results are doubtful; see the notes after them.", "structure": {"cell": {"a": 7.821, "b": 7.557, "c": 7.439, "beta": 98.62}, "sites": [["Ga", "4e", 0, 0.4596, 0.25], ["Ti", "4a", 0, 0, 0], ["F", "4e", 0, 0.9194, 0.25], ["F", "8f", 0.0673, 0.2244, 0.0878], ["F", "8f", 0.2276, 0.063, 0.514]], "relaxed_in": "r²SCAN+U (U = 1.4 eV on Ti)", "before_relaxation": {"source": "a calculated one from the Alexandria database", "space_group": "C2/c", "cell": {"a": 9.449, "b": 7.37, "c": 7.774, "beta": 112.92}, "sites": [["Ga", "4e", 0, 0.4955, 0.25], ["Ti", "4a", 0, 0, 0], ["F", "4e", 0, 0.9491, 0.25], ["F", "8f", 0.0188, 0.2496, 0.053], ["F", "8f", 0.2116, 0.0227, 0.5958]]}}, "values": {"formation_energy_eV_per_atom": -3.047, "energy_above_hull_meV_per_atom": 169, "band_gap_eV": 2.03, "gap_is_direct": true, "least_direct_gap_eV": 2.03, "density_g_per_cm3": 3.25, "volume_Å3_per_atom": 15.53, "magnetic_order": "none", "dimensions_of_bonding": 3, "is_polar": false, "nearest_neighbours_Å": {"Ti–F": 1.83, "Ga–F": 2.25}, "neighbours": {"Ga": "4 F (2 at 2.25 and 2 at 2.56 Å, the nearest two 76° apart) [GaF₄, all to one side, with angles of 76, 79, 94 and 172°]", "Ti": "6 F (2 at 1.83, 2 at 1.86 and 2 at 1.96 Å) [TiF₆ octahedron]", "F1": "2 Ti at 1.96 Å (144° apart)", "F2": "1 Ti at 1.86 Å and 1 Ga at 2.25 Å (Ti–F–Ga 146°)", "F3": "1 Ti at 1.83 Å and 1 Ga at 2.56 Å (Ti–F–Ga 136°)"}, "shortest_distances_of_other_pairs_Å": {"Ti–Ti": 3.72, "Ga–Ga": 3.77, "Ga–Ti": 3.94}, "lowest_mixture_of_other_formulas": [{"formula": "TiF3", "space_group": "C2/c", "share_of_atoms": 0.571, "formation_energy_eV_per_atom": -3.682, "structure_is_from": "the Materials Project"}, {"formula": "GaF3", "space_group": "R-3c", "share_of_atoms": 0.381, "formation_energy_eV_per_atom": -2.918, "structure_is_from": "the Materials Project"}, {"formula": "Ga", "share_of_atoms": 0.048}], "energy_above_that_mixture_meV_per_atom": 169}, "notes_on_the_results": {"notes": ["DFT reaches this structure both by itself and after a learned potential has taken the relaxation's first steps. No distortion of lower symmetry was looked for, except any that an order of spins or orbitals brings, so the crystal may be unstable against one.", "The crystal's relaxation moved far from the starting structure.", "Through its 4 F, Ga shares corners with 4 Ti. Through its 6 F, Ti shares corners with 4 Ga and 2 Ti (Ti–F–Ti 144°).", "No moments survive from a start with parallel spins.", "Occupations of the d shells' natural orbitals, out of 1 for each spin, with U = 1.4 eV on Ti: Ti, 0.28, 0.23, 0.17, 0.15, 0.14 in both spins.", "The band gap is direct, at Γ. The conduction bands are as low at the zone-boundary point k = (1, 0, 0), to within 0.01 eV. Here k is in the reciprocal axes of the conventional cell."]}, "run_times": {"relaxation_and_ground_state": ["The learned potential PET-MAD, first guess at the structure, which DFT may not use (14 atoms): 17 s on 4 vCPUs (AMD EPYC).", "r²SCAN+U single point, 2 runs (14 atoms, 45 k-points, spin-polarised): 13 to 14 s each on 4 vCPUs (AMD EPYC).", "r²SCAN+U relaxation, 2 runs (14 atoms): 10 s (192 k-points, 2 steps) and 12 s (45 k-points, 9 steps) on 16 vCPUs (AMD EPYC).", "r²SCAN+U relaxation, 2 runs (14 atoms, 30 k-points): 20 s (7 steps) and 23 s (8 steps) on 4 vCPUs (AMD EPYC).", "r²SCAN+U single point with band energies, 2 runs (14 atoms, 192 k-points): 6 s (bands at 10 k-points) and 9 s (bands at 105 k-points) on 16 vCPUs (AMD EPYC).", "Together these used 16 vCPU-minutes."]}}